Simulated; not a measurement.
{"formula": "Sr3Ca3As4P2", "space_group": "P-62m", "property": "Seebeck coefficient against doping and temperature", "of": {"carriers": "electrons"}, "method": {"name": "Boltzmann equation at a constant relaxation time, on HSE06's bands with spin–orbit coupling, as our own script fitted them to its levels and r²SCAN's", "program": "The DFT code and BoltzTraP2 26.3.1", "known_error": "In our tests on 16 doped crystals with gaps under 1 eV in r²SCAN, it missed 66 measured coefficients by 20 μV/K in the median, and nine in ten by under 70."}, "notes": ["BoltzTraP2 interpolated the bands from 229 k-points that symmetry leaves distinct, and misses further points near the edges by about 1 meV.", "The undoped values hang on the gap, and the coefficient above all on the assumption that electrons and holes have the same relaxation time. At 300 and 600 K they hold only for a perfect crystal, since a real one's defects can outnumber so few carriers. At 300 K the coefficient can be tens of μV/K off, since the sums count no state over 18 kT from the Fermi level.", "Each mass is that of one parabolic band with as many electrons and the same conductivity or Seebeck coefficient. Those are of the electrons alone, and count the undoped crystal's own among them.", "While one sign of carrier conducts, the coefficient depends on how the relaxation time changes with energy, and not on its length. The second set of values has scattering in proportion to the density of states, which in doped crystals missed measurements by more, nearly always falling short, and sometimes had the wrong sign.", "Doping only moves the Fermi level in the static crystal's bands, which is crude at 10²¹ per cm³. Phonon drag and polarons are left out, and whether the crystal can be so doped or so heated isn't calculated."], "caution": "Some of these results are doubtful; see the notes after them.", "values": {"net_doping_per_cm3": [1e+18, 1e+19, 1e+20, 1e+21], "seebeck_coefficient_microvolt_per_K": {"300 K": [-416, -228, -89, -37], "600 K": [-525, -333, -162, -69], "900 K": [-387, -397, -220, -98]}, "seebeck_coefficient_with_scattering_by_density_of_states_microvolt_per_K": {"300 K": [-351, -168, -43, 30], "600 K": [-449, -258, -93, -1], "900 K": [-315, -311, -137, -21]}, "seebeck_coefficient_by_axis_microvolt_per_K": {"a": {"300 K": [-406, -216, -69, -28], "600 K": [-480, -299, -120, -50], "900 K": [130, -315, -167, -96]}, "c": {"300 K": [-417, -230, -91, -37], "600 K": [-529, -336, -165, -70], "900 K": [-471, -404, -224, -98]}}, "conductivity_over_relaxation_time_1e18_per_ohm_m_s": {"300 K": [0.12, 1.2, 11, 81], "600 K": [0.11, 1.1, 11, 79], "900 K": [0.2, 1.0, 9.9, 76]}, "conductivity_over_relaxation_time_by_axis_1e18_per_ohm_m_s": {"a": {"300 K": [0.019, 0.18, 1.4, 2.9], "600 K": [0.015, 0.14, 1.2, 3.3], "900 K": [0.042, 0.11, 0.92, 3.7]}, "c": {"300 K": [0.33, 3.2, 31, 240], "600 K": [0.31, 3.1, 30, 230], "900 K": [0.51, 2.9, 28, 220]}}, "undoped_seebeck_coefficient_microvolt_per_K": {"300 K": -491, "600 K": -309, "900 K": -243}, "undoped_seebeck_coefficient_with_scattering_by_density_of_states_microvolt_per_K": {"300 K": -454, "600 K": -255, "900 K": -192}, "undoped_seebeck_coefficient_by_axis_microvolt_per_K": {"a": {"300 K": 518, "600 K": 358, "900 K": 321}, "c": {"300 K": -813, "600 K": -503, "900 K": -396}}, "undoped_conductivity_over_relaxation_time_1e18_per_ohm_m_s": {"300 K": 6e-06, "600 K": 0.0096, "900 K": 0.15}, "undoped_conductivity_over_relaxation_time_by_axis_1e18_per_ohm_m_s": {"a": {"300 K": 2.2e-06, "600 K": 0.0033, "900 K": 0.049}, "c": {"300 K": 1.4e-05, "600 K": 0.022, "900 K": 0.36}}, "undoped_carriers_of_each_sign_per_cm3": {"300 K": 34000000000000.0, "600 K": 5.9e+16, "900 K": 1e+18}, "fermi_level_above_the_conduction_band_bottom_eV": {"300 K": [-0.06, 0.01, 0.13, 0.41], "600 K": [-0.18, -0.06, 0.1, 0.39], "900 K": [-0.29, -0.15, 0.06, 0.37]}, "conductivity_mass_in_electron_masses": {"300 K": [0.23, 0.23, 0.25, 0.35], "600 K": [0.25, 0.25, 0.26, 0.36], "900 K": [0.27, 0.27, 0.29, 0.37]}, "seebeck_mass_in_electron_masses": {"300 K": [0.55, 0.57, 0.67, 1.2], "600 K": [0.65, 0.66, 0.73, 1.2], "900 K": [0.76, 0.77, 0.82, 1.2]}, "highest_power_factor_over_relaxation_time_1e10_W_per_m_K2_s": {"300 K": 11, "600 K": 38, "900 K": 73}, "doping_at_that_power_factor_per_cm3": {"300 K": 1e+21, "600 K": 1e+21, "900 K": 1e+21}, "seebeck_coefficient_at_that_power_factor_microvolt_per_K": {"300 K": -37, "600 K": -69, "900 K": -98}, "with_a_coefficient_of_at_least_100_microvolt_per_K": {"highest_power_factor_over_relaxation_time_1e10_W_per_m_K2_s": {"300 K": 8.8, "600 K": 32, "900 K": 73}, "doping_at_that_power_factor_per_cm3": {"300 K": 8e+19, "600 K": 3e+20, "900 K": 9e+20}, "seebeck_coefficient_at_that_power_factor_microvolt_per_K": {"300 K": -100, "600 K": -101, "900 K": -101}}, "gap_of_these_bands_eV": 0.65}, "structure": {"cell": {"a": 7.951, "c": 6.034}, "sites": [["Sr", "3f", 0.3527, 0, 0], ["Ca", "3g", 0.6948, 0, 0.5], ["As", "4h", "1/3", "2/3", 0.2945], ["P", "2e", 0, 0, 0.1931]], "relaxed_in": "r²SCAN+rVV10", "starting_structure": "a calculated one from the Open Quantum Materials Database"}, "ground_state": {"method": "r²SCAN+rVV10", "program": "dft", "energy_above_hull_meV_per_atom": 18, "magnetic_order": "none"}, "notes_on_the_results": {"notes": ["The bands are r²SCAN's, corrected by a fit to HSE06's own levels at 36 k-points. Near the edges the fit misses a point that is left out of it by about 4 meV, on average.", "The bands have a gap of 0.65 eV, against a gap of 0.35 eV in r²SCAN with spin–orbit coupling.", "Within 0.3 eV of their bottom, the conduction bands have minima at A (one valley). Valleys with a barrier of under 15 meV between them count as one.", "The undoped crystal's own electrons and holes change the coefficient by 10 μV/K or more up to 10¹⁸ per cm³ at 900 K, and the second set's often at heavier doping and lower temperature too. Those values hang on the gap, and on giving electrons and holes the same relaxation time.", "The values without an axis are for grains of all orientations side by side. It can conduct under 5% as well in the plane of a and b as it does at best, so the coefficient there is of little use, and a few carriers of the other sign can set it.", "The highest power factor is sought among the dopings of 10¹⁷ to 10²¹ per cm³ that give the coefficient the carriers' own sign, and leave the Fermi level within 0.5 eV of the gap. At 300, 600 and 900 K it is still rising at one of those limits. At 300, 600 and 900 K its coefficient is under 100 μV/K in size, so the carriers' own conduction of heat would leave a poor thermoelectric.", "The remaining notes are on the crystal's structure and ground state.", "In r²SCAN+rVV10, a gap as narrow as this crystal's is often half the real one, or less."]}, "run_times": {"this_property": ["r²SCAN single point, 2 runs (12 atoms): 14 s (36 k-points) and 18 s (150 k-points) on 4 vCPUs (AMD EPYC).", "r²SCAN single point with band energies (12 atoms, 80 k-points, bands at 64 k-points): 14 s on 16 vCPUs (AMD EPYC).", "r²SCAN single point with band energies (12 atoms, 80 k-points, bands at 6 k-points): 15 s on 4 vCPUs (AMD EPYC).", "r²SCAN+SOC single point with band energies, 8 runs (12 atoms, 80 k-points): from 8 s (bands at 3 k-points) to 94 s (bands at 87 k-points) on 16 vCPUs, summing to 5.3 min.", "Gaussian-process model of a hybrid's correction to the bands, 3 runs: 1 to 4 s each on 4 vCPUs (AMD EPYC), summing to 7 s.", "HSE06+SOC single point with band energies, 4 runs (12 atoms, 3×3×3 k-mesh, light settings): from 2.7 min (bands at 9 k-points) to 5.7 min (bands at 6 k-points) on 32 vCPUs (Intel Xeon), summing to 16 min.", "BoltzTraP2, band interpolation and Boltzmann transport (12 atoms, 16 bands, 229 irreducible k-points): 16 s on 4 vCPUs (AMD EPYC).", "BoltzTraP2, band interpolation and search for valleys (12 atoms, 16 bands, 229 irreducible k-points): 12 s on 4 vCPUs (AMD EPYC).", "Together these used 10 vCPU-hours."]}}